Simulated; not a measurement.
{"formula": "Ba2Cu", "space_group": "I4/mmm", "property": "Bader charges", "method": {"name": "r²SCAN+rVV10, with Bader's analysis of the density", "program": "our DFT code", "known_error": "In our tests on over 100 crystals, our DFT code's and VASP's mean charges of an element differed by 0.01 e in the median, and by about 0.3 e at most, in perchlorates, where our DFT code's match a calculation with all the electrons."}, "notes": ["A Bader charge is not an oxidation state: in a salt it's usually smaller, and in an alloy it also counts how the atoms share the space.", "Our own script averages the atoms' charges, and gives any maximum of the density on a bond between two like atoms of a non-metal or metalloid to those atoms.", "Electrons between the atoms, as in an electride, count as an atom's unless the density has a maximum there."], "caution": "The crystal's structure or ground state is in some doubt; see the notes after the results.", "structure": {"cell": {"a": 3.957, "c": 14.941}, "sites": [["Ba", "4e", 0, 0, 0.377], ["Cu", "2a", 0, 0, 0]], "relaxed_in": "r²SCAN+rVV10", "starting_structure": "a calculated one from the Alexandria database"}, "values": {"mean_charges_e": {"Ba": 0.7, "Cu": -1.41}, "mean_basin_volumes_Å3": {"Ba": 40.4, "Cu": 36.2}}, "ground_state": {"method": "r²SCAN+rVV10", "program": "our DFT code", "energy_above_hull_meV_per_atom": 54, "magnetic_order": "none"}, "notes_on_the_results": {"notes": ["The remaining notes are on the crystal's structure and ground state.", "Another structure of this formula, one built by analogy with a form of Ca₂Cu, in space group Pnma, lies 38 meV per atom below the crystal."]}, "run_times": {"this_property": ["Our DFT code, r²SCAN+rVV10 single point with Bader charges (3 atoms, 1,728 k-points): 27 s on 4 vCPUs (Intel Xeon)."]}}